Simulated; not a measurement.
{"formula": "Ti3Co2Ni", "space_group": "P4/mmm", "property": "optical response and colour of a metal", "method": {"name": "r²SCAN", "program": "dft", "known_error": "In our tests on 21 metals, its reflectance near 633 nm missed the measured one by 4 percentage points in the median, but by 19 to 28 in copper, TiN and AuAl₂, and in an earlier test by 38 in VN."}, "notes": ["The spectrum is that of independent particles, without local fields or spin–orbit coupling. The free electrons' damping isn't calculated, but taken as 0.1 eV. The transitions between bands are smeared by 0.1 eV, and their lifetimes, which would smooth peaks and dips, are left out.", "A reflectance is a flat surface's at normal incidence, and the colour is that of its mirror reflection in daylight. They and ε are means over polarisations. The film is free-standing and has that mean ε, and the sunlight is AM1.5G. The sphere is far smaller than the wavelength, and a value for a range is a mean over photon energy. The dip is the lowest clear local minimum from 390 to 750 nm, and its place is only rough.", "These are the figures of the magnetic order that is given, and can change much with that order. The plasma energy and colour can be far off if the moments are false.", "The lowest plasmon is taken as the first energy at which ε₁ rises through zero with an ε₂ under 2, or under 5 if that zero is sharp. The strongest peak of energy loss can lie far higher. Over 8 eV ε₁ often grazes zero, so the plasmon can be many eV wide, and another zero could have counted. Its energy hasn't been tested against measurement.", "The remaining notes are on the crystal's structure and ground state.", "r²SCAN puts the magnetic metals Cr, Fe and Co too low in energy beside many of their compounds, so one that has been made can seem unstable, most of all where that element is among its competing phases.", "r²SCAN can give a metal moments that are too large, or that the real one lacks, and can choose the wrong order."], "values": {"unscreened_plasma_energy_of_free_electrons_eV": 3.9, "least_unscreened_plasma_energy_over_polarisations_eV": 1.95, "polarisation_of_plasmon_and_onset": "across c", "lowest_plasmon_eV": 15.91, "interband_onset_eV": null, "reflectance_percent": {"450 nm": 52, "550 nm": 45, "633 nm": 42, "650 nm": 42}, "permittivity_at_633_nm": {"ε1": 9.7, "ε2": 14}, "dip_in_reflectance": {"wavelength_nm": 670, "reflectance_percent": 41}, "interband_ε2": {"0.5 eV": 63, "0.75 eV": 40, "1 eV": 21, "1.25 eV": 15, "1.5 eV": 15, "2 eV": 14, "3 eV": 27, "5 eV": 11}, "colour_CIELAB": {"L*": 73, "a*": 0, "b*": -7, "C*": 7}, "sunlight_absorbed_by_an_opaque_piece_percent": 47, "daylight_through_a_10_nm_film_percent": 26, "width_of_hyperbolic_range_eV": 0.0, "absorption_of_a_small_sphere_in_water_um2_per_um3": {"400 to 700 nm": 8.6, "700 to 1350 nm": 7.4}, "mean_interband_ε2_from_800_to_2500_nm": 27}, "structure": {"cell": {"a": 2.994, "c": 8.933}, "sites": [["Ti", "1a", 0, 0, 0], ["Ti", "2g", 0, 0, 0.3326], ["Co", "2h", 0.5, 0.5, 0.1686], ["Ni", "1d", 0.5, 0.5, 0.5]], "relaxed_in": "r²SCAN", "starting_structure": "a calculated one from the Alexandria database"}, "ground_state": {"method": "r²SCAN", "program": "dft", "energy_above_hull_meV_per_atom": 31, "magnetic_order": "antiferromagnetic"}, "notes_on_the_results": {"notes": ["The free electrons' plasma energy is 3.90 eV (4.6 across c and 2.0 along c). The plasmon is given for light polarised across c, where the crystal conducts best. That polarisation's ε₁ first rises through zero at 1.20 eV, but with an ε₂ of 14 that is too damped to count as a plasmon. The lowest zero that is sharp, or has little loss, is the plasmon at 15.91 eV.", "Up to 8 eV, the mean ε₂ of the transitions between bands has local peaks of 27 at 3.0 eV and 4.8 at 7.0 eV. For light polarised across c, the ε₂ of the transitions between bands is already over 1 at 0.3 eV, the lowest energy that is looked at, so no onset is given. A clear window, in which it stays under 1 just above the plasmon, is looked for only where the plasmon lies under 5 eV.", "Between 0.5 and 5 eV, a small sphere of it in water absorbs with its most prominent peak at 1.68 eV, where its cross-section for each volume is 9.3 μm² per μm³ and ε is 3.5 + 13i for the polarisation that absorbs most. By 5 eV that cross-section has risen further, to 44. The sphere's plasmon needs ε₁ near −3.5 and a small ε₂.", "From 1.21 eV to 1.54 eV, ε₁ is negative for one polarisation and positive for another, and that is the widest of several such stretches. But to count as hyperbolic it has to be larger in size than ε₂ in both, and no such range is 0.05 eV wide. Within that stretch it comes nearest at 1.37 eV, where ε is 4.6 + 15i across c and −4.8 + 16i along c."]}, "run_times": {"this_property": ["r²SCAN single point with independent-particle optics (12 atoms, 576 k-points, 288-point k-mesh for the optics, 202 bands, k·p interpolation between the k-points, spin-polarised): 2.1 min on 16 vCPUs (AMD EPYC)."]}}